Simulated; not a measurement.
{"formula": "MgCd4Se5", "space_group": "I-4", "property": "band gap under pressure", "method": {"name": "r²SCAN+rVV10, from cells of slightly less and more volume with the shape and atoms relaxed, at 0 K", "program": "dft", "known_error": "In our tests of r²SCAN on nine mostly stiff crystals without moments, the gap's dE/d ln V was on average 1.0 eV from the measured one and its dE/dP 7 meV per GPa, though a soft crystal's error per GPa can be many times that."}, "notes": ["The remaining notes are on the crystal's structure and ground state.", "The gap in r²SCAN+rVV10 is typically 20 to 30% too narrow, by our tests."], "structure": {"cell": {"a": 9.589, "c": 6.065}, "sites": [["Mg", "2a", 0, 0, 0], ["Cd", "8g", 0.1003, 0.2984, 0.5008], ["Se", "2c", 0, 0.5, 0.25], ["Se", "8g", 0.0973, 0.8044, 0.757]], "relaxed_in": "r²SCAN+rVV10", "starting_structure": "a calculated one, made by putting other elements into a structure from the Materials Project or the Crystallography Open Database and relaxing it with the learned potential PET-OMat"}, "values": {"gap_slope_with_pressure_meV_per_GPa": 50.0, "gap_slope_with_log_volume_eV": -2.67, "least_direct_gap_slope_with_log_volume_eV": -2.67, "hydrostatic_bulk_modulus_GPa": 53.3}, "ground_state": {"method": "r²SCAN+rVV10", "program": "dft", "energy_above_hull_meV_per_atom": 6, "band_gap_eV": 1.45, "magnetic_order": "none"}, "notes_on_the_results": {"notes": ["With 2% less and more volume (steps of 0.02 in ln V), and the shape and atoms relaxed, the pressure changes by +1.11 and −1.02 GPa, which is a bulk modulus of 53.3 GPa. Each 1% of volume changes a by 0.34% and c by 0.33%.", "The r²SCAN+rVV10 gap changes by +53 meV when squeezed and by −53 meV when stretched, so dE/d ln V is −2.67 eV and dE/dP is 50.0 meV per GPa.", "The gap stays direct, so the least direct gap has nearly the same slope."]}, "run_times": {"this_property": ["r²SCAN+rVV10 relaxation in a fixed cell, 5 runs (10 atoms, 160 k-points): from 11 s (1 step) to 21 s (3 steps) on 16 vCPUs (AMD EPYC), summing to 85 s.", "r²SCAN+rVV10 single point with band energies, 3 runs (10 atoms, 32 k-points, bands at 38 k-points): 22 to 24 s each on 4 vCPUs (AMD EPYC), summing to 69 s.", "Together these used 27 vCPU-minutes."]}}